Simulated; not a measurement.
{"formula": "Fe3B", "space_group": "Pnma", "property": "shifts of the vibrations at Γ with pressure", "method": {"name": "harmonic modes at Γ, from force constants by displacements in r²SCAN, in cells with 2% less and more volume, with the shape and atoms relaxed, in the same magnetic order", "program": "The DFT code, with our own scripts for the modes and their slopes", "known_error": "In our only test on a metal, Sb, the slope was nearly twice the measured one, while in 14 insulators without moments, half of 62 measured slopes, all under 10 cm⁻¹ per GPa, were met within 0.4."}, "notes": ["A Grüneisen parameter is −d ln ν/d ln V, and a slope is that times the frequency over the bulk modulus, both at zero pressure and 0 K.", "In our tests, two codes' Grüneisen parameters differed by up to 0.15 for lines above 170 cm⁻¹, and mostly by up to 0.4 for those from 90 to 150, and none under 90 was compared. For a line near 90 cm⁻¹ that pressure softens fast, they were −5.9 and −4.4.", "In our tests on 20 non-magnetic metals in r²SCAN, 1.5 times the k-points along each axis changed the highest line's Grüneisen parameter by 3% or less in 18, and by 10 and 14% in the other two.", "The k-points can move a metal's low modes far: in our tests a denser mesh raised one by half in one metal, and made a large imaginary one real in another.", "The remaining notes are on the crystal's structure and ground state.", "r²SCAN puts the magnetic metals Cr, Fe and Co too low in energy beside many of their compounds, so one that has been made can seem unstable, most of all where that element is among its competing phases.", "r²SCAN can give a metal moments that are too large, or that the real one lacks, and can choose the wrong order."], "caution": "Some of these results are doubtful; see the notes after them.", "structure": {"cell": {"a": 5.491, "b": 6.702, "c": 4.322}, "sites": [["Fe", "4c", 0.0196, 0.25, 0.1088], ["Fe", "8d", 0.1761, 0.0552, 0.6459], ["B", "4c", 0.386, 0.25, 0.9209]], "relaxed_in": "r²SCAN", "starting_structure": "a calculated one from the Materials Project"}, "values": {"highest_mode_slope_cm-1_per_GPa": 4.1, "highest_mode_gruneisen_parameter": 1.37, "least_gruneisen_parameter_of_modes_from_50_cm-1": 0.4, "modes": [{"frequency_cm-1": 117, "symmetry": "B3g", "allowed_in": "Raman", "gruneisen_parameter": 0.5, "slope_cm-1_per_GPa": 0.3, "kinetic_energy_and_motion": "Fe 100%"}, {"frequency_cm-1": 136, "symmetry": "B2g", "allowed_in": "Raman", "gruneisen_parameter": 2.0, "slope_cm-1_per_GPa": 1.3, "kinetic_energy_and_motion": "Fe 96%"}, {"frequency_cm-1": 143, "symmetry": "Ag", "allowed_in": "Raman", "gruneisen_parameter": 0.4, "slope_cm-1_per_GPa": 0.3, "kinetic_energy_and_motion": "Fe 98%"}, {"frequency_cm-1": 152, "symmetry": "B1g", "allowed_in": "Raman", "gruneisen_parameter": 0.7, "slope_cm-1_per_GPa": 0.5, "kinetic_energy_and_motion": "Fe 100%"}, {"frequency_cm-1": 171, "symmetry": "Au", "allowed_in": "neither Raman nor infrared", "gruneisen_parameter": 1.44, "slope_cm-1_per_GPa": 1.2, "kinetic_energy_and_motion": "Fe 98%"}, {"frequency_cm-1": 179, "symmetry": "Ag", "allowed_in": "Raman", "gruneisen_parameter": 1.16, "slope_cm-1_per_GPa": 1.0, "kinetic_energy_and_motion": "Fe 99%"}, {"frequency_cm-1": 180, "symmetry": "B1g", "allowed_in": "Raman", "gruneisen_parameter": 0.96, "slope_cm-1_per_GPa": 0.8, "kinetic_energy_and_motion": "Fe 100%"}, {"frequency_cm-1": 195, "symmetry": "B3u", "allowed_in": "infrared", "gruneisen_parameter": 1.5, "slope_cm-1_per_GPa": 1.4, "kinetic_energy_and_motion": "Fe 97%"}, {"frequency_cm-1": 196, "symmetry": "B1u", "allowed_in": "infrared", "gruneisen_parameter": 1.7, "slope_cm-1_per_GPa": 1.6, "kinetic_energy_and_motion": "Fe 97%"}, {"frequency_cm-1": 198, "symmetry": "Au", "allowed_in": "neither Raman nor infrared", "gruneisen_parameter": 1.84, "slope_cm-1_per_GPa": 1.8, "kinetic_energy_and_motion": "Fe 98%"}, {"frequency_cm-1": 202, "symmetry": "B2u", "allowed_in": "infrared", "gruneisen_parameter": 1.53, "slope_cm-1_per_GPa": 1.5, "kinetic_energy_and_motion": "Fe 98%"}, {"frequency_cm-1": 207, "symmetry": "B3g", "allowed_in": "Raman", "gruneisen_parameter": 2.11, "slope_cm-1_per_GPa": 2.1, "kinetic_energy_and_motion": "Fe 98%"}, {"frequency_cm-1": 214, "symmetry": "B2g", "allowed_in": "Raman", "gruneisen_parameter": 1.21, "slope_cm-1_per_GPa": 1.2, "kinetic_energy_and_motion": "Fe 92%"}, {"frequency_cm-1": 218, "symmetry": "Au", "allowed_in": "neither Raman nor infrared", "gruneisen_parameter": 1.65, "slope_cm-1_per_GPa": 1.7, "kinetic_energy_and_motion": "Fe 97%"}, {"frequency_cm-1": 229, "symmetry": "B2u", "allowed_in": "infrared", "gruneisen_parameter": 0.48, "slope_cm-1_per_GPa": 0.5, "kinetic_energy_and_motion": "Fe 96%"}, {"frequency_cm-1": 230, "symmetry": "Ag", "allowed_in": "Raman", "gruneisen_parameter": 1.29, "slope_cm-1_per_GPa": 1.4, "kinetic_energy_and_motion": "Fe 94%"}, {"frequency_cm-1": 231, "symmetry": "B2g", "allowed_in": "Raman", "gruneisen_parameter": 1.47, "slope_cm-1_per_GPa": 1.6, "kinetic_energy_and_motion": "Fe 96%"}, {"frequency_cm-1": 235, "symmetry": "B1u", "allowed_in": "infrared", "gruneisen_parameter": 1.32, "slope_cm-1_per_GPa": 1.5, "kinetic_energy_and_motion": "Fe 95%"}, {"frequency_cm-1": 243, "symmetry": "Au", "allowed_in": "neither Raman nor infrared", "gruneisen_parameter": 1.51, "slope_cm-1_per_GPa": 1.8, "kinetic_energy_and_motion": "Fe 97%"}, {"frequency_cm-1": 247, "symmetry": "B1g", "allowed_in": "Raman", "gruneisen_parameter": 1.54, "slope_cm-1_per_GPa": 1.8, "kinetic_energy_and_motion": "Fe 97%"}, {"frequency_cm-1": 248, "symmetry": "B3u", "allowed_in": "infrared", "gruneisen_parameter": 1.6, "slope_cm-1_per_GPa": 1.9, "kinetic_energy_and_motion": "Fe 99%"}, {"frequency_cm-1": 251, "symmetry": "B3g", "allowed_in": "Raman", "gruneisen_parameter": 1.05, "slope_cm-1_per_GPa": 1.3, "kinetic_energy_and_motion": "Fe 90%"}, {"frequency_cm-1": 263, "symmetry": "B1u", "allowed_in": "infrared", "gruneisen_parameter": 1.5, "slope_cm-1_per_GPa": 1.9, "kinetic_energy_and_motion": "Fe 97%"}, {"frequency_cm-1": 265, "symmetry": "B2g", "allowed_in": "Raman", "gruneisen_parameter": 1.16, "slope_cm-1_per_GPa": 1.5, "kinetic_energy_and_motion": "Fe 98%"}, {"frequency_cm-1": 276, "symmetry": "Ag", "allowed_in": "Raman", "gruneisen_parameter": 1.33, "slope_cm-1_per_GPa": 1.8, "kinetic_energy_and_motion": "Fe 97%"}, {"frequency_cm-1": 282, "symmetry": "B2u", "allowed_in": "infrared", "gruneisen_parameter": 1.75, "slope_cm-1_per_GPa": 2.4, "kinetic_energy_and_motion": "Fe 100%"}, {"frequency_cm-1": 286, "symmetry": "B3u", "allowed_in": "infrared", "gruneisen_parameter": 1.57, "slope_cm-1_per_GPa": 2.2, "kinetic_energy_and_motion": "Fe 98%"}, {"frequency_cm-1": 291, "symmetry": "B3g", "allowed_in": "Raman", "gruneisen_parameter": 1.89, "slope_cm-1_per_GPa": 2.7, "kinetic_energy_and_motion": "Fe 97%"}, {"frequency_cm-1": 297, "symmetry": "B1u", "allowed_in": "infrared", "gruneisen_parameter": 1.54, "slope_cm-1_per_GPa": 2.2, "kinetic_energy_and_motion": "Fe 98%"}, {"frequency_cm-1": 297, "symmetry": "B1g", "allowed_in": "Raman", "gruneisen_parameter": 0.84, "slope_cm-1_per_GPa": 1.2, "kinetic_energy_and_motion": "Fe 100%"}, {"frequency_cm-1": 300, "symmetry": "B3u", "allowed_in": "infrared", "gruneisen_parameter": 1.6, "slope_cm-1_per_GPa": 2.3, "kinetic_energy_and_motion": "Fe 97%"}, {"frequency_cm-1": 303, "symmetry": "Ag", "allowed_in": "Raman", "gruneisen_parameter": 1.24, "slope_cm-1_per_GPa": 1.8, "kinetic_energy_and_motion": "Fe 90%"}, {"frequency_cm-1": 341, "symmetry": "B2g", "allowed_in": "Raman", "gruneisen_parameter": 1.61, "slope_cm-1_per_GPa": 2.6, "kinetic_energy_and_motion": "Fe 98%"}, {"frequency_cm-1": 454, "symmetry": "B3u", "allowed_in": "infrared", "gruneisen_parameter": 1.7, "slope_cm-1_per_GPa": 3.7, "kinetic_energy_and_motion": "B 93%; stretches Fe–B"}, {"frequency_cm-1": 472, "symmetry": "Ag", "allowed_in": "Raman", "gruneisen_parameter": 1.54, "slope_cm-1_per_GPa": 3.5, "kinetic_energy_and_motion": "B 87%; stretches Fe–B"}, {"frequency_cm-1": 473, "symmetry": "B1u", "allowed_in": "infrared", "gruneisen_parameter": 1.61, "slope_cm-1_per_GPa": 3.7, "kinetic_energy_and_motion": "B 86%; stretches Fe–B"}, {"frequency_cm-1": 473, "symmetry": "B2g", "allowed_in": "Raman", "gruneisen_parameter": 1.64, "slope_cm-1_per_GPa": 3.8, "kinetic_energy_and_motion": "B 86%; stretches Fe–B"}, {"frequency_cm-1": 493, "symmetry": "B1g", "allowed_in": "Raman", "gruneisen_parameter": 1.64, "slope_cm-1_per_GPa": 3.9, "kinetic_energy_and_motion": "B 96%; stretches Fe–B"}, {"frequency_cm-1": 524, "symmetry": "B2u", "allowed_in": "infrared", "gruneisen_parameter": 1.74, "slope_cm-1_per_GPa": 4.4, "kinetic_energy_and_motion": "B 88%; stretches Fe–B"}, {"frequency_cm-1": 538, "symmetry": "B3g", "allowed_in": "Raman", "gruneisen_parameter": 1.6, "slope_cm-1_per_GPa": 4.2, "kinetic_energy_and_motion": "B 85%; stretches Fe–B"}, {"frequency_cm-1": 543, "symmetry": "Au", "allowed_in": "neither Raman nor infrared", "gruneisen_parameter": 1.62, "slope_cm-1_per_GPa": 4.2, "kinetic_energy_and_motion": "B 90%; stretches Fe–B"}, {"frequency_cm-1": 608, "symmetry": "B1u", "allowed_in": "infrared", "gruneisen_parameter": 1.45, "slope_cm-1_per_GPa": 4.2, "kinetic_energy_and_motion": "B 95%; stretches Fe–B"}, {"frequency_cm-1": 612, "symmetry": "B2g", "allowed_in": "Raman", "gruneisen_parameter": 1.41, "slope_cm-1_per_GPa": 4.2, "kinetic_energy_and_motion": "B 94%; stretches Fe–B"}, {"frequency_cm-1": 620, "symmetry": "B3u", "allowed_in": "infrared", "gruneisen_parameter": 1.39, "slope_cm-1_per_GPa": 4.2, "kinetic_energy_and_motion": "B 92%; stretches Fe–B"}, {"frequency_cm-1": 621, "symmetry": "Ag", "allowed_in": "Raman", "gruneisen_parameter": 1.37, "slope_cm-1_per_GPa": 4.1, "kinetic_energy_and_motion": "B 91%; stretches Fe–B"}], "bulk_modulus_GPa": 207, "percent_change_of_axes_for_1_percent_of_volume": {"a": 0.36, "b": 0.31, "c": 0.33}}, "ground_state": {"method": "r²SCAN", "program": "dft", "energy_above_hull_meV_per_atom": 21, "magnetic_order": "ferromagnetic"}, "notes_on_the_results": {"notes": ["If it's really a metal, free electrons largely hide the infrared lines.", "A separate calculation of its harmonic spectrum, by frozen waves, found no imaginary mode at its own wavevectors."]}, "run_times": {"this_property": ["r²SCAN relaxation in a fixed cell, 6 runs (16 atoms, 560 k-points, spin-polarised): from 27 s (1 step) to 46 s (4 steps) on 16 vCPUs (AMD EPYC), summing to 3.9 min.", "r²SCAN finite-difference Γ-point phonons with their ground state, 3 runs (16 atoms, 560 k-points, spin-polarised): 24 to 28 min each on 16 vCPUs (AMD EPYC), summing to 80 min.", "Together these used 22 vCPU-hours."]}}